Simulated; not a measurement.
{"formula": "SiC", "space_group": "P6_3mc", "property": "a dopant's or impurity's charge states, levels and formation energy", "of": {"defect": "interstitial B"}, "series": ["Guests between the atoms in SiC (P6_3mc)", "B between the atoms in different crystals"], "results": {"r²SCAN": {"method": {"name": "r²SCAN supercell at one k-point, searched from several starting structures in PBEsol, with more supplied afterwards, corrected for its size, and set against HSE06's band edges, with the energies of the states that are stable or nearly so from a larger supercell of 184 atoms", "program": "VASP 6.6.1 for the supercells and the alignment of the band edges, and our DFT code for the host's permittivities, gap in HSE06 and competing phases, with our own scripts for the search, the relaxations and the size correction", "known_error": "As it's run here, against 10 measured levels of interstitials (all in Si or Ge), this method was 0.08 eV off on average, or 7% of the gap (18% at worst), where guessing mid-gap is 27% off. Any that it didn't find in the gap (2) count as at its edge. That passed our mark. The tests of the method as it's run here weren't blind: the calculation, and our rules for which values count, were refined after results on those cases had been seen, though nothing was fitted to them. Formation energies were checked only for 8 interstitial 3d metals in Si, and were 0.43 eV (16%) from measured ones on average, and mostly too low.", "formation_energies": "They are VASP's, all lowered by 0.02 eV, which is our DFT code's difference from it on single points at a charge of +1, each with its own elements. That is because VASP's PAW files here are lighter."}, "values": {"host_band_gap_in_HSE06_eV": 3.14, "stable_charges": [3, 2, 1, -1], "transition_levels": [{"charges": "+3/+2", "above_valence_band_eV": 1.0, "below_conduction_band_eV": 2.14}, {"charges": "+2/+1", "above_valence_band_eV": 1.56, "below_conduction_band_eV": 1.58}, {"charges": "+1/-1", "above_valence_band_eV": 2.65, "below_conduction_band_eV": 0.49}], "formation_energy_with_fermi_level_at_valence_band_top_eV": {"+3": 1.29, "+2": 2.29, "+1": 3.85, "0": 6.75, "-1": 9.15, "-2": 12.92}, "formation_energy_with_fermi_level_in_mid_gap_eV": 5.42, "growth_for_these_energies": {"favours_the_defect": "most", "chemical_potentials_from_elements_at_0_K_eV": {"B": -0.03}, "in_equilibrium_with": ["solid SiB₃ from the Materials Project", "solid B₄C from the Materials Project"]}, "unpaired_electrons": {"+3": 0, "+2": 1, "+1": 0, "-1": 0}, "capture_of_a_carrier": {"charge_before": 2, "captures": "electron", "zero_phonon_line_eV": 1.58, "relaxation_energy_eV": 0.5, "mean_phonon_energy_meV": 70, "huang_rhys_factor": 7.1, "classical_barrier_to_nonradiative_capture_eV": 0.6, "emission_peak_if_radiative_eV": 1.09, "emission_width_at_300_K_eV": 0.47}}, "bader_charges": {"method": "Bader's partition of r²SCAN's density in our DFT code, on VASP's structures and spins, in units of e. They are usually much smaller than formal charges.", "by_the_cell's_charge": {"+3": {"guest": 1.77, "nearest_neighbours": [{"element": "C", "count": 4, "mean_charge": -2.86, "in_the_perfect_crystal": -2.89}]}, "+2": {"guest": 1.37, "nearest_neighbours": [{"element": "C", "count": 3, "mean_charge": -2.9, "in_the_perfect_crystal": -2.89}]}, "+1": {"guest": 0.75, "nearest_neighbours": [{"element": "C", "count": 3, "mean_charge": -2.91, "in_the_perfect_crystal": -2.89}]}, "−1": {"guest": -0.64, "nearest_neighbours": [{"element": "C", "count": 1, "mean_charge": -2.87, "in_the_perfect_crystal": -2.89}]}}}, "second_code": {"method": "Our DFT code repeated the stable states in r²SCAN as single points on VASP's structures and spins, with its own PAW files and its own energies of the elements. It then searched each for a lower electronic state, with the spin free and the atoms held. The structures, the band edges, any change in a larger supercell and any hydrogen-like estimate are taken from the first calculation, so those aren't checked.", "levels_above_valence_band": {"(+3/+2)": {"VASP_eV": 1.0, "dft_eV": 1.03, "difference_as_percent_of_the_gap": 0.9}, "(+2/+1)": {"VASP_eV": 1.56, "dft_eV": 1.57, "difference_as_percent_of_the_gap": 0.3}, "(+1/−1)": {"VASP_eV": 2.65, "dft_eV": 2.65, "difference_as_percent_of_the_gap": 0.1}}, "formation_energy_from_the_elements_in_mid_gap": {"VASP_eV": 5.41, "dft_eV": 5.39, "difference_as_percent": -0.4}, "search_by_charge": {"+3": "It found no state more than 0.05 eV lower.", "+2": "It found no state more than 0.05 eV lower.", "+1": "It found no state more than 0.05 eV lower.", "−1": "It found no state more than 0.05 eV lower."}}, "g0w0": {"method": "Our DFT code ran G₀W₀ from r²SCAN, without spin–orbit coupling, on the host's own cell, with a k-mesh of 6×6×2, and on the defect's closed shells, with the supercell's 96 sites and one k-point. A closed shell's quasiparticle gives the level with the atoms held, and our own code corrects that for the cell's size, taking its charge as a point. VASP's energy of the relaxation that follows is added where an electron leaves, and subtracted where one arrives. A level that takes several electrons at once is the mean of its steps. These levels weren't converged in the cell's size or checked against measurements, and a d or f level can depend strongly on the functional from which G₀W₀ starts.", "host's_gap_eV": 3.47, "levels": {"(+3/+2)": {"r²SCAN's_level_as_percent_of_HSE06's_gap": 32, "G₀W₀'s_level_above_its_valence_band_eV": 1.04, "as_percent_of_its_gap": 30, "steps": [{"from_charge": 3, "to_charge": 2, "G₀W₀'s_level_with_the_atoms_held_eV": 2.37, "r²SCAN's_relaxation_energy_eV": 1.37, "change_in_a_larger_supercell_eV": 0.05}]}, "(+2/+1)": {"r²SCAN's_level_as_percent_of_HSE06's_gap": 50, "G₀W₀'s_level_above_its_valence_band_eV": 1.54, "as_percent_of_its_gap": 44, "steps": [{"from_charge": 1, "to_charge": 2, "G₀W₀'s_level_with_the_atoms_held_eV": 0.96, "r²SCAN's_relaxation_energy_eV": 0.56, "change_in_a_larger_supercell_eV": 0.01}]}}}}, "HSE06": {"method": {"name": "HSE06 supercell at one k-point, with the atoms relaxed from where r²SCAN left them after a search in PBEsol, and from the structures that were supplied afterwards, and corrected for its size, with r²SCAN's changes of energy in a larger supercell of 184 atoms", "program": "Our DFT code, after the semilocal runs in VASP 6.6.1, with our own scripts for the search, the relaxations and the size correction", "known_error": "As it's run here, against 9 measured levels of interstitials (all in Si or Ge), this method was 0.13 eV off on average, or 12% of the gap (28% at worst), where guessing mid-gap is 26% off. Any that it didn't find in the gap (2) count as at its edge. That missed our pass mark, since it lacked over a fifth of the levels. It gave no value for 1 more. The tests of the method as it's run here weren't blind: the calculation, and our rules for which values count, were refined after results on those cases had been seen, though nothing was fitted to them."}, "values": {"host_band_gap_eV": 3.14, "stable_charges": [3, 2, 1, -1], "transition_levels": [{"charges": "+3/+2", "above_valence_band_eV": 1.02, "below_conduction_band_eV": 2.12}, {"charges": "+2/+1", "above_valence_band_eV": 1.44, "below_conduction_band_eV": 1.69}, {"charges": "+1/-1", "above_valence_band_eV": 2.63, "below_conduction_band_eV": 0.51}], "capture_of_a_carrier": {"charge_before": 2, "captures": "electron", "zero_phonon_line_eV": 1.69, "relaxation_energy_eV": 0.46, "mean_phonon_energy_meV": 73, "huang_rhys_factor": 6.3, "classical_barrier_to_nonradiative_capture_eV": 0.84, "emission_peak_if_radiative_eV": 1.24, "emission_width_at_300_K_eV": 0.46}}}, "DD-RSH-CAM": {"method": {"name": "DD-RSH-CAM supercell at one k-point, with the atoms relaxed from where r²SCAN left them after a search in PBEsol, and from the structures that were supplied afterwards, and corrected for its size, with r²SCAN's changes of energy in a larger supercell of 184 atoms", "program": "Our DFT code, after the semilocal runs in VASP 6.6.1, with our own scripts for the search, the relaxations and the size correction", "known_error": "As it's run here, against 9 measured levels of interstitials (all in Si or Ge), this method was 0.23 eV off on average, or 20% of the gap (54% at worst), and mostly too high, where guessing mid-gap is 26% off. Any that it didn't find in the gap (2) count as at its edge. That missed our pass mark, since it lacked over a fifth of the levels. It gave no value for 1 more. The tests of the method as it's run here weren't blind: the calculation, and our rules for which values count, were refined after results on those cases had been seen, though nothing was fitted to them."}, "values": {"host_band_gap_eV": 3.34, "stable_charges": [3, 2, 1, -1], "transition_levels": [{"charges": "+3/+2", "above_valence_band_eV": 1.15, "below_conduction_band_eV": 2.19}, {"charges": "+2/+1", "above_valence_band_eV": 1.57, "below_conduction_band_eV": 1.77}, {"charges": "+1/-1", "above_valence_band_eV": 2.76, "below_conduction_band_eV": 0.58}], "capture_of_a_carrier": {"charge_before": 2, "captures": "electron", "zero_phonon_line_eV": 1.77, "relaxation_energy_eV": 0.45, "mean_phonon_energy_meV": 71, "huang_rhys_factor": 6.4, "classical_barrier_to_nonradiative_capture_eV": 0.95, "emission_peak_if_radiative_eV": 1.32, "emission_width_at_300_K_eV": 0.45}}}}, "agreement": "The functionals r²SCAN, HSE06 and DD-RSH-CAM agree that this defect can turn positive (a donor level) or negative (an acceptor level), and that it is stable at a charge of +3, +2, +1 and −1. A level counts here however deep it is, and needn't dope the crystal. Of the levels that can be compared, (+2/+1) differs most: r²SCAN, HSE06 and DD-RSH-CAM put it 50%, 46% and 47% of the way up their gaps, and differ by 4% of the gap. These results aren't independent: they share the structures that were supplied, the hybrids otherwise start from r²SCAN's structures and spins, or from each other's, and try no other charge, and r²SCAN takes HSE06's band edges.", "formation_energy_from_the_elements_in_mid_gap": {"about": "The guest comes from its element at 0 K, and any atom that it replaces returns to its own, so no compound limits their chemical potentials. The Fermi level is in the middle of HSE06's gap, and each method has its own lowest charge there. The elements have r²SCAN's structures and magnetic orders in each method, but for weak moments and moves worth under 0.05 eV, and any change that r²SCAN found in a larger supercell is added in each. Unless it's noted otherwise, the r²SCAN and rev-vdW-DF2 values are VASP's, shifted by our DFT code's difference from it on single points in r²SCAN. The HSE06 value comes from the same code and supercells as its levels, with no dispersion forces. The rev-vdW-DF2 value comes from single points in VASP on r²SCAN's structures and spins, at each charge within 0.5 eV of the lowest in r²SCAN. HSE06's and rev-vdW-DF2's formation energies haven't been checked against measurements.", "r²SCAN": {"program": "VASP, shifted towards our DFT code", "charge": 1, "energy_eV": 5.39}, "HSE06": {"program": "our DFT code", "charge": 1, "energy_eV": 5.38, "by_charge_with_fermi_level_at_valence_band_top_eV": {"+3": 1.35, "+2": 2.37, "+1": 3.81, "−1": 9.06}}, "rev-vdW-DF2": {"program": "VASP, shifted towards our DFT code", "charge": 1, "energy_eV": 5.21}, "agreement": {"on_the_sign": "they agree", "spread_eV": 0.18, "spread_as_percent_of_the_mean_size": 3}}, "explaining_quantities": {"about": "These are for the first supercell, and the charges that came out stable, except those whose energy is only an estimate. Each functional relaxes from the last one's structure, and stops once it's predicted to gain under 8 meV more (16 in r²SCAN, after its first step), so distances may be a few hundredths of an Å off its own minimum, or still the last one's. One k-point can split bonds that should be equal, by as much as 6% for a soft centre in a narrow gap, and so a splitting of that size doesn't show a real distortion. A guest's move off its site may be false too. Orbitals are Kohn–Sham ones at the supercell's one k-point, which misses the band edges, and count from that functional's own valence-band top with no correction for the cell's charge, so they aren't transition levels. The nearest atoms needn't all be bonded.", "host_band_edges_on_r²SCAN's_structure_with_the_mean_potentials_aligned": {"r²SCAN": {"valence_band_top_eV": 0.0, "conduction_band_bottom_eV": 2.61}, "HSE06": {"valence_band_top_eV": -0.48, "conduction_band_bottom_eV": 2.66}}, "host_static_permittivity_in_r²SCAN_principal_values": [9.8, 9.8, 10.4], "r²SCAN": {"moments_and_shares": "within VASP's atomic spheres", "by_charge": {"+3": {"no_atom_moved_in_this_functional": true, "nearest_atoms_Å": {"C": [1.73, 1.74, 1.75, 1.75]}, "largest_move_of_a_host_atom_Å": 0.15, "the_cell's_moment_μB": 0, "highest_filled_orbital": {"eV": -0.34, "percent_on_the_guest": 0}, "lowest_empty_orbital": {"eV": 2.49, "percent_on_the_guest": 15}}, "+2": {"no_atom_moved_in_this_functional": true, "nearest_atoms_Å": {"C": [1.66, 1.66, 1.67], "Si": [2.15]}, "largest_move_of_a_host_atom_Å": 0.18, "the_cell's_moment_μB": 1, "moment_on_the_guest_μB": 0.29, "highest_filled_orbital": {"eV": 0.76, "percent_on_the_guest": 40}, "lowest_empty_orbital": {"eV": 2.05, "percent_on_the_guest": 38}}, "+1": {"nearest_atoms_Å": {"C": [1.73, 1.73, 1.74], "Si": [2.2]}, "largest_move_of_a_host_atom_Å": 0.14, "the_cell's_moment_μB": 0, "highest_filled_orbital": {"eV": 1.11, "percent_on_the_guest": 38}, "lowest_empty_orbital": {"eV": 2.66, "percent_on_the_guest": 4}}, "-1": {"nearest_atoms_Å": {"C": [1.45], "Si": [1.87, 1.89, 2.39]}, "largest_move_of_a_host_atom_Å": 1.05, "the_cell's_moment_μB": 0, "highest_filled_orbital": {"eV": 1.31, "percent_on_the_guest": 14}, "lowest_empty_orbital": {"eV": 3.02, "percent_on_the_guest": 11}}}}, "HSE06": {"moments_and_shares": "Hirshfeld's and Voronoi's, in our DFT code", "by_charge": {"+3": {"no_atom_moved_in_this_functional": true, "nearest_atoms_Å": {"C": [1.73, 1.74, 1.75, 1.75]}, "largest_move_of_a_host_atom_Å": 0.15, "the_cell's_moment_μB": 0, "highest_filled_orbital": {"eV": -0.34, "percent_on_the_guest": 0}, "lowest_empty_orbital": {"eV": 3.06, "percent_on_the_guest": 6}}, "+2": {"no_atom_moved_in_this_functional": true, "nearest_atoms_Å": {"C": [1.66, 1.66, 1.67], "Si": [2.15]}, "largest_move_of_a_host_atom_Å": 0.18, "the_cell's_moment_μB": 1, "moment_on_the_guest_μB": 0.28, "highest_filled_orbital": {"eV": 0.94, "percent_on_the_guest": 30}, "lowest_empty_orbital": {"eV": 2.51, "percent_on_the_guest": 26}}, "+1": {"no_atom_moved_in_this_functional": true, "nearest_atoms_Å": {"C": [1.73, 1.73, 1.74], "Si": [2.2]}, "largest_move_of_a_host_atom_Å": 0.14, "the_cell's_moment_μB": 0, "highest_filled_orbital": {"eV": 1.21, "percent_on_the_guest": 28}, "lowest_empty_orbital": {"eV": 3.2, "percent_on_the_guest": 2}}, "-1": {"nearest_atoms_Å": {"C": [1.45], "Si": [1.89, 1.9, 2.41]}, "largest_move_of_a_host_atom_Å": 1.04, "the_cell's_moment_μB": 0, "highest_filled_orbital": {"eV": 1.34, "percent_on_the_guest": 13}, "lowest_empty_orbital": {"eV": 3.56, "percent_on_the_guest": 3}}}}, "DD-RSH-CAM": {"moments_and_shares": "Hirshfeld's and Voronoi's, in our DFT code", "by_charge": {"+3": {"no_atom_moved_in_this_functional": true, "nearest_atoms_Å": {"C": [1.73, 1.74, 1.75, 1.75]}, "largest_move_of_a_host_atom_Å": 0.15, "the_cell's_moment_μB": 0, "highest_filled_orbital": {"eV": -0.35, "percent_on_the_guest": 0}, "lowest_empty_orbital": {"eV": 3.28, "percent_on_the_guest": 6}}, "+2": {"no_atom_moved_in_this_functional": true, "nearest_atoms_Å": {"C": [1.66, 1.66, 1.67], "Si": [2.15]}, "largest_move_of_a_host_atom_Å": 0.18, "the_cell's_moment_μB": 1, "moment_on_the_guest_μB": 0.27, "highest_filled_orbital": {"eV": 0.95, "percent_on_the_guest": 29}, "lowest_empty_orbital": {"eV": 2.76, "percent_on_the_guest": 26}}, "+1": {"no_atom_moved_in_this_functional": true, "nearest_atoms_Å": {"C": [1.73, 1.73, 1.74], "Si": [2.2]}, "largest_move_of_a_host_atom_Å": 0.14, "the_cell's_moment_μB": 0, "highest_filled_orbital": {"eV": 1.2, "percent_on_the_guest": 28}, "lowest_empty_orbital": {"eV": 3.41, "percent_on_the_guest": 2}}, "-1": {"nearest_atoms_Å": {"C": [1.45], "Si": [1.89, 1.9, 2.41]}, "largest_move_of_a_host_atom_Å": 1.04, "the_cell's_moment_μB": 0, "highest_filled_orbital": {"eV": 1.34, "percent_on_the_guest": 13}, "lowest_empty_orbital": {"eV": 3.78, "percent_on_the_guest": 2}}}}}, "structure": {"host": {"relaxed_in": "r²SCAN", "relaxed_by": "our DFT code", "cell": {"a": 3.078, "c": 10.077}, "sites": [["Si", "2a", 0, 0, 0], ["Si", "2b", "1/3", "2/3", 0.2501], ["C", "2a", 0, 0, 0.1874], ["C", "2b", "1/3", "2/3", 0.4381]], "starting_structure": "a calculated one from the Alexandria database"}, "defect_in_r²SCAN": {"supercell_vectors_Å": [[0.0, 0.0, 10.077], [9.233, 5.331, 0.0], [0.0, 10.662, 0.0]], "the_16_nearest_atoms_from_the_guest_by_charge_Å": {"+3": [["C", 0.0, 0.0, -1.73], ["C", -1.42, -0.82, 0.59], ["C", 1.43, -0.82, 0.59], ["C", 0.0, 1.65, 0.59], ["Si", -1.63, -0.94, -1.34], ["Si", 0.0, 1.89, -1.34], ["Si", 1.63, -0.94, -1.34], ["Si", -1.63, 0.94, 1.35], ["Si", 0.0, -1.88, 1.35], ["Si", 1.63, 0.94, 1.35], ["C", -1.54, -2.69, -1.89], ["C", -3.09, 0.01, -1.89], ["C", 1.54, -2.69, -1.89], ["C", -1.55, 2.68, -1.89], ["C", 1.56, 2.68, -1.89], ["C", 3.1, 0.01, -1.89]], "+2": [["C", -1.43, 0.83, 0.22], ["C", 0.0, -1.65, 0.22], ["C", 1.43, 0.83, 0.22], ["Si", -1.66, -0.96, 0.97], ["Si", 0.01, 1.92, 0.96], ["Si", 1.67, -0.96, 0.96], ["Si", -1.52, 0.88, -1.72], ["Si", 0.0, -1.76, -1.72], ["Si", 1.53, 0.88, -1.72], ["C", -1.55, -0.9, -2.3], ["C", 0.0, 1.8, -2.3], ["C", 1.56, -0.9, -2.3], ["C", -1.55, -0.89, 2.79], ["C", 0.0, 1.79, 2.79], ["C", 1.55, -0.89, 2.79], ["Si", 0.01, 0.0, 3.4]], "+1": [["C", 0.0, -1.68, 0.41], ["C", 1.46, 0.85, 0.41], ["C", -1.46, 0.85, 0.41], ["Si", 1.64, -0.94, 1.13], ["Si", -1.64, -0.94, 1.13], ["Si", 0.0, 1.89, 1.13], ["Si", 1.46, 0.85, -1.51], ["Si", 0.0, -1.7, -1.52], ["Si", -1.48, 0.85, -1.51], ["C", 1.58, -0.91, -2.15], ["C", -1.58, -0.91, -2.15], ["C", 0.0, 1.83, -2.15], ["C", 1.55, -0.89, 2.96], ["C", -1.55, -0.89, 2.96], ["C", 0.0, 1.79, 2.96], ["Si", 0.0, 0.0, 3.57]], "-1": [["C", -0.69, 0.44, 1.2], ["Si", -0.3, 0.19, -1.84], ["Si", 1.46, -0.83, 0.86], ["Si", -2.06, -0.7, 1.01], ["Si", -0.4, 2.18, 1.01], ["C", -0.31, -1.62, -2.35], ["C", 1.26, 1.11, -2.34], ["C", 1.29, -2.58, 0.23], ["C", 2.88, 0.21, 0.23], ["C", -1.84, -2.43, 0.25], ["C", 1.2, 2.85, 0.25], ["Si", -0.35, 0.23, 3.09], ["C", 1.3, -0.73, 2.74], ["C", -1.87, 1.1, -2.32], ["Si", 1.23, -2.48, -1.66], ["Si", 2.78, 0.21, -1.66]]}}}, "notes": {"on all the methods": ["Charges from +3 to −3 were calculated, in a supercell of 96 atoms whose images lie 10.1 Å apart. There, at one mean-value k-point, away from Γ, VASP relaxed 135 defect structures with PBEsol, and then, with r²SCAN, the best at each charge that the defect held. A relaxation stops, often at its first step in the second functional, once it is predicted to gain under 4 meV more in the first or 8 meV in the second (16 after its first step), and that gain is counted. One that runs out of steps may have up to 50 meV left. The size correction (after Kumagai and Oba) uses a static permittivity of 9.8 to 10.4 by axis. Of the structures in PBEsol, 60 began from random places, at charges of +3, +2, +1, 0 and −1, and four of these came to no usable end. Where PBEsol left other forms near the best there, the lowest few were relaxed in r²SCAN too. Last, eleven in PBEsol began from the best structure of a nearby charge. That stage found no clearly lower state that is counted. After all that, one more structure was supplied, since other runs of ours suggested a lower state or a further stable charge. At −2 there was one from a separate search of ours for the same defect, in r²SCAN and HSE06, whose moves of the atoms were copied from a wider supercell. That one was relaxed in r²SCAN in the first supercell and, if it was sound there, in the larger one, which decides. That lowered r²SCAN's own state by 0.45 eV at −2. No such find was supplied at other charges, whose changes in the larger supercell stay as they were.", "But for what was supplied, only its likeliest places and some random ones were calculated, so a lower one may have been missed.", "A guest that takes a host atom's site, and leaves that atom between the others, can count as this defect too, but the search often misses such forms. The values aren't compared with those of the two as separate defects, which may cost less.", "Only the nearest neighbours are listed, so longer bonds may be left out.", "Every value leaves out spin–orbit coupling, which in r²SCAN hardly changes the host's gap.", "The host was relaxed with its symmetry kept. On a coarser k-mesh that both codes took, VASP's gap with the supercell's PAW files differs from our DFT code's in HSE06 by +0.004 eV (+0.1%), and in DD-RSH-CAM by +0.027 eV (+0.8%).", "DD-RSH-CAM's share of exact exchange comes from the electronic permittivity in r²SCAN, and wasn't made self-consistent. Fitted to the screening in the random-phase approximation on r²SCAN's bands, its inverse range is 1.45 Å⁻¹.", "The search can still miss a lower structure. In 91 settled defects of a random sample, twelve further random starting structures at each charge that they held lowered the least energy at some Fermi level by over 0.1 eV in 11, in r²SCAN's first supercell. The median of those falls was 0.4 eV (17% of the gap), and the largest 1.9 eV. Counting unstable charges too, 27 of 424 states fell by over 0.1 eV. This record's values include no such further random structures.", "To scale any error here, 0.1 eV is 3.2% of this crystal's gap in HSE06. The tests and other runs of ours that the methods' notes cite mostly used earlier builds of the programs."], "on r²SCAN": ["Aligned by the mean electrostatic potential, HSE06's valence-band top lies 0.48 eV below r²SCAN's, and its conduction-band bottom 0.05 eV above r²SCAN's, whose gap is 2.61 eV with the supercell's settings. Unless it is said below, a deep level stays put while those edges move, so its depth changes by that edge's shift.", "With r²SCAN, VASP also relaxed the states that are stable or nearly so in a larger supercell, of 184 atoms whose images lie 13.0 Å apart, and corrected them likewise. That changed their energies by −0.14 eV at +3, −0.09 eV at +2, −0.07 eV at +1, −0.07 eV at 0, +0.02 eV at −1 and −0.12 eV at −2. The results include those changes, while the structures and the relaxation that follows a capture are the first cell's. Any other charge takes the change of the nearest one that was repeated. Counting from the valence-band top, the first cell alone gave (+3/+2) at 0.95 eV; (+2/+1) at 1.54 eV; (+1/−1) at 2.60 eV.", "The level (+1/−1) takes more than one electron at once (negative U), and there the charge 0 lies 0.25 eV higher.", "At a charge of +3, it has 4 C at 1.74 Å. At a charge of +2, with one unpaired electron and 57% of the atoms' spin on one B, it has 3 C at 1.66 Å. At a charge of +1, it has 3 C at 1.74 Å. At a charge of −1, it has 1 C at 1.45 Å, and one C atom has moved 1.0 Å away from it.", "From its element at 0 K, whatever else that would form, it costs 0.03 eV less.", "At a charge of +2 the defect can capture an electron from the conduction-band bottom, which frees 1.58 eV. The atoms then move, by 1.0 amu^½ Å in mass-weighted distance, and give 0.50 eV to phonons, so the emission peaks at 1.09 eV. Of that relaxation, 0.09 eV is the correction for the cell's size, mostly for the ions' polarisation beyond it. The motion and its forces are only those within the cell. By the forces that set off that motion, the phonons' mean energy is 70 meV, and so the Huang–Rhys factor is 7.1. That makes the band 0.44 eV wide at half its height in the cold, and 0.47 eV at 300 K. The two states' parabolas cross 0.60 eV up, which is the classical barrier to capture without light. Any error in HSE06's gap passes into these energies. Stiff modes rule the phonons' mean energy, so the Huang–Rhys factor is a lower bound. In our tests of an earlier version of this method in GaN, emission peaks were 0.15 to 0.9 eV too low, or 4 to 26% of its gap.", "With the Fermi level at the valence-band top, the formation energy is 17.09 eV at a charge of −3. By these runs that charge is never stable, and in a larger cell the defect may not keep it.", "The size correction reaches 2.0 eV in the first supercell, so the energy at a charge of +3 is less sure. HSE06 often makes so wide a gap too narrow, by a few tenths of an eV or, in the widest, by over 2 eV, so levels may lie further from one edge or both than is given, and one just inside the true gap may be missed. The edges' error also passes into the formation energies of charged states, and of those with a shallow or localised carrier.", "The chemical potentials rest on energies at 0 K in r²SCAN, by our DFT code, of the elements, the host and any competing phases, each relaxed within its symmetry and searched for lower magnetic states in small cells. Those phases were picked from lists of known and predicted crystals by earlier calculations and learned potentials' estimates, so one may have been missed. Unmeasured cells that seem to be only the host with a little of the guest weren't counted."], "on HSE06": ["Our DFT code then relaxed the perfect cell and eight of the defect's structures in HSE06, on the same lattice. The perfect cell's atoms hardly moved. The valence-band top and the gap of 3.14 eV are HSE06's by our DFT code for the crystal's own cell, whose atoms were relaxed likewise, but on a k-mesh and with its symmetry kept. That hardly changed the gap.", "At each structure's end our DFT code searched for a lower electronic state, with the net spin free. The atoms were held in that search, so it can miss a state that is lower only once they have moved. For the states that count it found none more than 0.03 eV lower.", "Last, this hybrid relaxed the defect straight from each supplied structure. At −2 that gave the state that counts, whose gain on relaxing is from there.", "With r²SCAN, VASP also relaxed the states that are stable or nearly so in a larger supercell, of 184 atoms whose images lie 13.0 Å apart, and corrected them likewise. That changed their energies by −0.14 eV at +3, −0.09 eV at +2, −0.07 eV at +1, −0.07 eV at 0, +0.02 eV at −1 and −0.12 eV at −2. HSE06 wasn't run in that cell, and its energies at those charges are given the same changes. Any other charge takes the change of the nearest one that was repeated.", "As the Fermi level rises through the gap, the defect's charge goes from +3 to +2, then +1, then −1. (+3/+2) lies 1.02 eV above the valence-band top and 2.12 eV below the conduction-band bottom. (+2/+1) lies 1.44 eV above the valence-band top and 1.69 eV below the conduction-band bottom. (+1/−1) lies 2.63 eV above the valence-band top and 0.51 eV below the conduction-band bottom. It takes more than one electron at once (negative U), and there the charge 0 lies 0.37 eV higher.", "Counting from the valence-band top, the study from r²SCAN's energies, in the same gap, has (+3/+2) at 1.00 eV; (+2/+1) at 1.56 eV; (+1/−1) at 2.65 eV.", "At a charge of +3, it has 4 C at 1.74 Å. At a charge of +2, with one unpaired electron, it has 3 C at 1.66 Å. At a charge of +1, it has 3 C at 1.74 Å. At a charge of −1, it has 1 C at 1.45 Å, and one C atom has moved 1.0 Å away from it.", "The defect's own relaxation in HSE06 gained 0.00 eV at +3, 0.00 eV at +2, 0.00 eV at +1, 0.01 eV at 0, 0.01 eV at −1, 0.18 eV at −2 and 0.02 eV at −3.", "At a charge of +2 the defect can capture an electron from the conduction-band bottom, which frees 1.69 eV. The atoms then move, by 1.0 amu^½ Å in mass-weighted distance, and give 0.46 eV to phonons, so the emission peaks at 1.24 eV. Of that relaxation, 0.09 eV is the correction for the cell's size, mostly for the ions' polarisation beyond it. The motion and its forces are only those within the cell. By the forces that set off that motion, the phonons' mean energy is 73 meV, and so the Huang–Rhys factor is 6.3. That makes the band 0.43 eV wide at half its height in the cold, and 0.46 eV at 300 K. The two states' parabolas cross 0.84 eV up, which is the classical barrier to capture without light. Any error in HSE06's gap passes into these energies. Stiff modes rule the phonons' mean energy, so the Huang–Rhys factor is a lower bound. This hybrid's light, as it's calculated here, wasn't checked against measurement.", "HSE06 often makes so wide a gap too narrow, by a few tenths of an eV or, in the widest, by over 2 eV, so levels may lie further from one edge or both than is given, and one just inside the true gap may be missed."], "on DD-RSH-CAM": ["Our DFT code then relaxed the perfect cell and eight of the defect's structures in DD-RSH-CAM, on the same lattice. The perfect cell's atoms hardly moved. The valence-band top and the gap of 3.34 eV are DD-RSH-CAM's by our DFT code for the crystal's own cell, whose atoms were relaxed likewise, but on a k-mesh and with its symmetry kept. That hardly changed the gap. DD-RSH-CAM's share of exact exchange falls from 100% at short range to 15% at long range, which is the inverse of the crystal's electronic permittivity, and is half way between at 0.3 Å.", "At each structure's end our DFT code searched for a lower electronic state, with the net spin free. The atoms were held in that search, so it can miss a state that is lower only once they have moved. For the states that count it found none more than 0.03 eV lower.", "Last, this hybrid relaxed the defect straight from each supplied structure. At −2 that gave the state that counts, whose gain on relaxing is from there.", "With r²SCAN, VASP also relaxed the states that are stable or nearly so in a larger supercell, of 184 atoms whose images lie 13.0 Å apart, and corrected them likewise. That changed their energies by −0.14 eV at +3, −0.09 eV at +2, −0.07 eV at +1, −0.07 eV at 0, +0.02 eV at −1 and −0.12 eV at −2. DD-RSH-CAM wasn't run in that cell, and its energies at those charges are given the same changes. Any other charge takes the change of the nearest one that was repeated.", "As the Fermi level rises through the gap, the defect's charge goes from +3 to +2, then +1, then −1. (+3/+2) lies 1.15 eV above the valence-band top and 2.19 eV below the conduction-band bottom. (+2/+1) lies 1.57 eV above the valence-band top and 1.77 eV below the conduction-band bottom. (+1/−1) lies 2.76 eV above the valence-band top and 0.58 eV below the conduction-band bottom. It takes more than one electron at once (negative U), and there the charge 0 lies 0.36 eV higher.", "Counting from the valence-band top, the study from r²SCAN's energies, in HSE06's gap of 3.1 eV, has (+3/+2) at 1.00 eV; (+2/+1) at 1.56 eV; (+1/−1) at 2.65 eV. That puts (+3/+2) 2.14 eV, (+2/+1) 1.58 eV and (+1/−1) 0.49 eV below HSE06's conduction-band bottom.", "At a charge of +3, it has 4 C at 1.74 Å. At a charge of +2, with one unpaired electron, it has 3 C at 1.66 Å. At a charge of +1, it has 3 C at 1.74 Å. At a charge of −1, it has 1 C at 1.45 Å, and one C atom has moved 1.0 Å away from it.", "The defect's own relaxation in DD-RSH-CAM gained 0.00 eV at +3, 0.00 eV at +2, 0.00 eV at +1, 0.01 eV at 0, 0.01 eV at −1, 0.18 eV at −2 and 0.01 eV at −3.", "At a charge of +2 the defect can capture an electron from the conduction-band bottom, which frees 1.77 eV. The atoms then move, by 1.0 amu^½ Å in mass-weighted distance, and give 0.45 eV to phonons, so the emission peaks at 1.32 eV. Of that relaxation, 0.09 eV is the correction for the cell's size, mostly for the ions' polarisation beyond it. The motion and its forces are only those within the cell. By the forces that set off that motion, the phonons' mean energy is 71 meV, and so the Huang–Rhys factor is 6.4. That makes the band 0.42 eV wide at half its height in the cold, and 0.45 eV at 300 K. The two states' parabolas cross 0.95 eV up, which is the classical barrier to capture without light. Any error in DD-RSH-CAM's gap passes into these energies. Stiff modes rule the phonons' mean energy, so the Huang–Rhys factor is a lower bound. This hybrid's light, as it's calculated here, wasn't checked against measurement."]}, "run_times": ["HSE06 single point, with a search for lower states, in our DFT code (96 atoms): 147 s on 8 vCPUs (AMD EPYC).", "HSE06 relaxation, with a search for lower states, in our DFT code, 3 runs (96 to 97 atoms): 65 to 1,251 s each on 8 vCPUs (AMD EPYC, Intel Xeon).", "HSE06 band edges of the host in our DFT code, 2 runs (8 atoms): 6 to 9 s each on 16 vCPUs (AMD EPYC).", "HSE06 relaxation of the host's own cell in our DFT code (8 atoms): 11 s on 8 vCPUs (AMD EPYC).", "HSE06 relaxation, with a search for lower states, in our DFT code, 5 runs (97 atoms): 11 to 27 s each on one H200.", "DD-RSH-CAM single point, with a search for lower states, in our DFT code (96 atoms): 237 s on 8 vCPUs (AMD EPYC).", "DD-RSH-CAM relaxation, with a search for lower states, in our DFT code, 3 runs (96 to 97 atoms): 75 to 1,181 s each on 8 vCPUs (AMD EPYC, Intel Xeon).", "DD-RSH-CAM band edges of the host in our DFT code, 2 runs (8 atoms): 7 to 9 s each on 16 vCPUs (AMD EPYC).", "DD-RSH-CAM relaxation of the host's own cell in our DFT code (8 atoms): 19 s on 8 vCPUs (AMD EPYC).", "DD-RSH-CAM relaxation, with a search for lower states, in our DFT code, 5 runs (97 atoms): 17 to 22 s each on one H200.", "HSE06 relaxation, with a search for lower states, in our DFT code (97 atoms): 20 s on one H100.", "HSE06 single point, with a search for lower states, in our DFT code (97 atoms): 13 s on one H200.", "DD-RSH-CAM relaxation, with a search for lower states, in our DFT code (97 atoms): 25 s on one H100.", "DD-RSH-CAM single point, with a search for lower states, in our DFT code (97 atoms): 13 s on one H200.", "HSE06 single point of a reference in our DFT code (12 atoms): 14 s on 8 vCPUs (AMD EPYC).", "r²SCAN single point, with a search for lower states, in our DFT code, 5 runs (96 to 97 atoms): 34 to 98 s each on 8 vCPUs (AMD EPYC, Intel Xeon).", "r²SCAN single point of a reference in our DFT code (12 atoms): 3 s on 8 vCPUs (AMD EPYC).", "G₀W₀ of the host in our DFT code (8 atoms): 7 s on 16 vCPUs (AMD EPYC).", "G₀W₀ of a doped supercell in our DFT code, 2 runs (97 atoms): 94 to 95 s each on 16 vCPUs (AMD EPYC)."]}